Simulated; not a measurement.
{"formula": "CaPd5Sn3", "space_group": "Cmcm", "property": "relaxed structure and formation energy", "method": {"name": "r²SCAN", "program": "dft", "known_error": "On alloys and other crystals with few anions or none in our tests, it missed measured formation enthalpies by 0.05 eV per atom and volumes by 1.5% on average. Its competing phases and elements may have used any of our builds. Put on one zero, their energies agreed within 0.13 meV per atom in nine of ten, but about one magnetic run in fifty ended in another state."}, "notes": ["The values with spin–orbit coupling rest on a further run, with no atom moved. All the others leave it out.", "The hull is built from a list of measured and predicted phases of these elements, in the same method. Most of those were relaxed by a learned potential and then loosely by DFT, which in a few left the potential's cell as it was.", "In our tests the cohesive energies of 22 transition metals missed by 0.4 eV per atom on average, and a compound carries its elements' errors in proportion.", "The states at the Fermi level are averaged over about 0.1 eV.", "A label such as Pd1 counts that element's sites, in the structure's order.", "The formation energy is relative to fcc Ca, fcc Pd (ferromagnetic in r²SCAN, unlike the real metal; the moments lower that metal by about 10 meV per Pd atom) and grey Sn.", "Our list of phases has no other structure of this formula, so none was compared.", "r²SCAN puts grey tin, the reference for Sn, about 0.1 eV per atom too far below white tin, the metal (against the real difference in Mehl et al., arXiv:2010.07168). So a metal's formation energy can be about 0.1 eV too high for each Sn atom, as our fit to measured intermetallics also finds, with a wide scatter. That changes its energy above the hull only where elemental Sn is a competing phase."], "caution": "Some of these results are doubtful; see the notes after them.", "structure": {"cell": {"a": 4.004, "b": 13.998, "c": 13.388}, "sites": [["Ca", "4c", 0, 0.1126, 0.25], ["Pd", "4a", 0, 0, 0], ["Pd", "8f", 0, 0.1949, 0.5653], ["Pd", "8f", 0, 0.452, 0.1448], ["Sn", "4c", 0, 0.8721, 0.25], ["Sn", "8f", 0, 0.3785, 0.5465]], "relaxed_in": "r²SCAN", "before_relaxation": {"source": "a guess, made by putting other elements into a known structure and scaling its cell", "space_group": "Cmcm", "cell": {"a": 4.158, "b": 13.744, "c": 13.333}, "sites": [["Ca", "4c", 0, 0.1655, 0.25], ["Pd", "4a", 0, 0, 0], ["Pd", "8f", 0, 0.1926, 0.5719], ["Pd", "8f", 0, 0.4564, 0.1437], ["Sn", "4c", 0, 0.8954, 0.25], ["Sn", "8f", 0, 0.3768, 0.5408]]}}, "values": {"formation_energy_eV_per_atom": -0.559, "energy_above_hull_meV_per_atom": 84, "cohesive_energy_eV_per_atom": 4.16, "band_gap_eV": 0.0, "states_at_fermi_level_per_eV_per_atom": 0.4, "unenhanced_sommerfeld_coefficient_mJ_per_K2_per_mol_of_atoms": 0.95, "density_g_per_cm3": 8.22, "volume_Å3_per_atom": 20.84, "magnetic_order": "none", "formation_energy_with_spin_orbit_eV_per_atom": -0.555, "band_gap_with_spin_orbit_eV": 0.0, "states_at_fermi_level_with_spin_orbit_per_eV_per_atom": 0.4, "dimensions_of_bonding": 3, "is_polar": false, "nearest_neighbours_Å": {"Pd–Sn": 2.58, "Ca–Pd": 3.32}, "neighbours": {"Ca": "6 Pd (4 at 3.32 and 2 at 3.70 Å), 5 Sn (1 at 3.37 and 4 at 3.38 Å) and 2 Ca at 4.00 Å", "Pd1": "4 Sn at 2.70 Å, 6 Pd (2 at 2.86 and 4 at 2.87 Å) and 2 Ca at 3.70 Å", "Pd2": "4 Sn (1 at 2.58, 1 at 2.64 and 2 at 2.70 Å) and 5 Pd (1 at 2.86, 2 at 3.06 and 2 at 3.07 Å)", "Pd3": "4 Sn (2 at 2.69, 1 at 2.71 and 1 at 2.76 Å), 5 Pd (1 at 2.82, 2 at 2.87 and 2 at 3.06 Å) and 2 Ca at 3.32 Å", "Sn1": "6 Pd (2 at 2.64 and 4 at 2.69 Å) and 1 Ca at 3.37 Å", "Sn2": "7 Pd at 2.58 to 2.76 Å and 2 Ca at 3.38 Å"}, "shortest_distances_of_other_pairs_Å": {"Sn–Sn": 3.62}, "lowest_mixture_of_other_formulas": [{"formula": "CaPd3Sn2", "space_group": "Pnma", "share_of_atoms": 0.667, "formation_energy_eV_per_atom": -0.701, "structure_is_by_analogy": true}, {"formula": "Pd2Sn", "space_group": "Pnma", "share_of_atoms": 0.333, "formation_energy_eV_per_atom": -0.528, "structure_is_from": "the Materials Project"}], "energy_above_that_mixture_meV_per_atom": 84}, "notes_on_the_results": {"notes": ["DFT reaches this structure both by itself and after a learned potential has taken the relaxation's first steps. No distortion of lower symmetry was looked for, except any that an order of spins or orbitals brings, so the crystal may be unstable against one.", "The crystal's relaxation moved far from the starting structure.", "No lower state came from starting with parallel spins."]}, "run_times": {"relaxation_and_ground_state": ["The learned potential PET-MAD, first guess at the structure, which DFT may not use (18 atoms): 15 s on 4 vCPUs (AMD EPYC).", "r²SCAN single point, 3 runs (18 atoms): from 33 s (96 k-points, light settings) to 52 s (24 k-points, spin-polarised) on 4 vCPUs (Intel Xeon), summing to 2.3 min.", "r²SCAN single point, 3 runs (18 atoms): from 17 s (96 k-points, spin-polarised, light settings) to 24 s (240 k-points) on 16 vCPUs (Intel Xeon), summing to 61 s.", "r²SCAN relaxation, 3 runs (18 atoms): from 13 s (48 k-points, 3 steps) to 24 s (96 k-points, 5 steps) on 16 vCPUs, summing to 56 s.", "r²SCAN single point with band energies (18 atoms, 180 k-points, bands at 124 k-points): 46 s on 16 vCPUs (Intel Xeon).", "r²SCAN single point with density of states (18 atoms, 96 k-points, 768-point k-mesh for the density of states): 37 s on 16 vCPUs (Intel Xeon).", "r²SCAN+SOC single point with density of states (18 atoms, 96 k-points, 768-point k-mesh for the density of states): 3.0 min on 16 vCPUs (Intel Xeon).", "Together these used 1.8 vCPU-hours."]}}